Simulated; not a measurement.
{"material": "amorphous Si₅₆Al₁₇Ge₁₆Zr₁₁ oxide", "nominal_atomic_percent": {"Al": 5.83, "Ge": 5.49, "O": 65.69, "Si": 19.21, "Zr": 3.77}, "how_its_cells_were_made": "The learned potential PET-MAD-S 1.6 cooled 6 melts of about 100 atoms (starting temperature 3600 to 4300 K) at 79 to 94 K/ps, with its pressure corrected to DFT's, to 45% of their starting temperature, and then to 300 K in a few ps. VASP, in r²SCAN+rVV10 without spin, then relaxed each glass's atoms and volume at 0 K. Springs kept the hot anions from pairing. So fast a quench leaves more disorder than a real glass has, and the composition may really crystallise or unmix.", "cell": "Number 2 of 6. One cell's values scatter about the glass's.", "atoms_in_the_cell": {"Al": 6, "Ge": 6, "O": 65, "Si": 19, "Zr": 3}, "structure": {"method": "A learned potential's quench, last relaxed in r²SCAN+rVV10 by our DFT code.", "cubic_cell_side_angstrom": 11.092, "positions_angstrom": {"Al": [[5.11, 4.93, 3.62], [8.99, 9.04, 10.85], [7.5, 6.71, 1.21], [3.0, 4.01, 5.38], [4.07, 8.43, 4.93], [7.24, 4.91, 8.04]], "Ge": [[0.87, 10.84, 7.72], [8.97, 0.0, 4.77], [10.99, 9.84, 3.03], [6.46, 10.72, 10.2], [6.58, 10.21, 7.66], [2.97, 6.75, 2.37]], "O": [[9.86, 10.48, 0.04], [9.0, 5.34, 5.86], [0.31, 0.11, 2.04], [8.56, 3.49, 4.12], [9.52, 8.52, 9.13], [5.79, 9.1, 4.39], [0.02, 6.52, 8.82], [4.22, 5.25, 10.28], [6.44, 4.14, 9.34], [9.59, 9.62, 4.04], [10.56, 1.97, 0.45], [8.98, 7.43, 0.52], [5.23, 3.21, 0.36], [10.23, 4.21, 10.17], [1.75, 4.79, 9.5], [8.27, 6.25, 8.56], [4.24, 7.43, 6.29], [0.86, 8.55, 10.29], [1.06, 0.2, 6.03], [10.61, 6.61, 4.35], [9.57, 7.68, 6.69], [6.22, 5.85, 7.04], [2.01, 5.49, 5.22], [0.58, 9.1, 7.74], [1.95, 2.86, 6.1], [3.34, 8.0, 3.45], [2.3, 0.92, 3.99], [5.9, 10.92, 6.25], [10.17, 1.09, 4.19], [1.26, 0.33, 10.72], [3.38, 9.95, 5.46], [3.85, 1.51, 1.82], [3.63, 5.29, 7.69], [3.71, 3.1, 3.96], [7.51, 0.24, 8.75], [8.59, 3.38, 1.27], [3.72, 1.24, 10.34], [6.44, 4.05, 2.89], [10.7, 0.77, 8.31], [10.95, 8.49, 1.96], [6.94, 8.0, 2.23], [7.31, 8.64, 7.57], [2.85, 7.24, 9.32], [8.57, 5.65, 2.37], [3.2, 9.68, 10.54], [2.42, 0.03, 8.43], [4.89, 0.61, 3.98], [7.3, 9.36, 10.78], [8.64, 2.32, 9.79], [8.07, 7.55, 4.59], [5.35, 10.17, 8.93], [3.9, 5.33, 2.43], [7.39, 0.11, 4.01], [0.25, 4.04, 3.96], [1.23, 9.56, 4.09], [4.56, 4.82, 5.4], [5.98, 0.69, 0.37], [2.76, 7.5, 0.83], [10.03, 2.81, 6.27], [5.75, 6.53, 4.06], [7.82, 3.44, 7.01], [8.64, 0.16, 6.47], [6.48, 5.63, 0.43], [1.28, 6.15, 2.75], [0.36, 6.02, 0.32]], "Si": [[8.01, 4.08, 2.65], [3.12, 5.63, 9.19], [9.29, 6.84, 5.34], [4.71, 5.95, 6.62], [5.64, 4.57, 10.65], [2.08, 10.64, 4.9], [6.69, 7.76, 3.77], [4.69, 1.72, 0.46], [0.29, 5.34, 9.96], [3.73, 1.59, 3.42], [8.55, 7.69, 7.98], [0.08, 8.13, 8.94], [11.0, 0.41, 0.5], [2.46, 8.24, 10.56], [9.46, 3.0, 11.0], [0.81, 5.54, 4.21], [5.99, 10.76, 4.64], [8.8, 3.76, 5.71], [2.67, 0.05, 10.03]], "Zr": [[8.96, 1.63, 7.94], [10.43, 6.66, 1.83], [0.49, 2.3, 4.96]]}}, "density": {"method": "The volume that VASP's r²SCAN+rVV10 gave after the learned potential's quench.", "known_error": "It was 4% from the measured density (root mean square) in 45 oxide glasses and dense films.", "g_per_cm3": 2.98}, "thermal_conductivity": {"method": "Calculated by the harmonic theory of Allen and Feldman, in r²SCAN+rVV10 without spin, by our plane-wave PAW DFT code. That relaxed the cell's atoms again at its volume, to 0.003 eV/Å, and found its force constants by perturbation theory, at 500 eV and Γ. They were interpolated to 4×4×4 wavevectors, with the long-ranged forces of the Born charges. A mode's diffusivity sums its couplings to the others by the heat flux, and we gave that sum's delta function a Gaussian's standard deviation of 1.4 meV, which is four spacings of the lower half of the modes. The modes have Bose–Einstein statistics, and the structure is frozen at every temperature. Anharmonicity, the long free paths of sound waves, any electrons' heat and a film's interfaces are left out.", "known_error": "It usually reads low, and it failed its check on films. For about 55 bulk oxide glasses at room temperature, it gave a median 0.8 of the measured value, and 0.65 to 1.1 for eight in ten. About a quarter of those were measured as diffusivities, which we multiplied by our own heat capacities. For 19 oxide and nitride films the median was 0.8 too, but that range was 0.5 to 1.6, and it predicted the changes between one laboratory's films no better than assuming none. In–Zn and In–Ga–Zn oxides read 0.45 to 0.75, and no oxide of Hf or Zr could be checked. Other temperatures are nearly unchecked, and the cold values can be much lower still, as Si₃N₄'s was at 100 K.", "at_300_k_w_per_m_k": 0.837, "along_x_y_and_z_at_300_k_w_per_m_k": [0.868, 0.828, 0.815], "by_temperature_w_per_m_k": {"100 K": 0.433, "150 K": 0.592, "200 K": 0.701, "250 K": 0.778, "300 K": 0.837, "400 K": 0.916, "500 K": 0.965, "600 K": 0.997}}, "dielectric_response": {"method": "Perturbation theory in r²SCAN+rVV10 by our DFT code, on a shifted 2×2×2 mesh, with the ions' part from the harmonic modes at Γ. One soft mode can dominate that part in a cell.", "known_error": "These weren't themselves checked against measurements. In 356 oxide cells both constants were a median 2% above those of a method in VASP, whose static constant erred by about 25% against measured oxides. That one was 1.6 to 1.8 times too high for five of nine films with much La or Zr, and only 0.4 to 0.6 of the four highest measured constants, those of Nb₂O₅, SrTa₂O₆, LaLuO₃ and a bismuth borate.", "electronic_dielectric_constant": 2.56, "static_dielectric_constant": 6.25, "mean_born_charges_e": {"Al": 2.77, "Ge": 3.26, "O": -1.74, "Si": 3.35, "Zr": 4.46}}, "run_times": ["r²SCAN+rVV10 relaxation, perturbation theory with a field and Allen–Feldman sums in our DFT code (99 atoms): 538 s on 16 vCPUs (AMD EPYC)."]}